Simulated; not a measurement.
{"formula": "Pd5Ag6", "space_group": "C2/m", "property": "Bader charges", "method": {"name": "r²SCAN, with Bader's analysis of the density", "program": "our DFT code", "known_error": "In our tests on over 100 crystals, our DFT code's and VASP's mean charges of an element differed by 0.01 e in the median, and by about 0.3 e at most, in perchlorates, where our DFT code's match a calculation with all the electrons."}, "notes": ["A Bader charge is not an oxidation state: in a salt it's usually smaller, and in an alloy it also counts how the atoms share the space.", "Our own script averages the atoms' charges, and gives any maximum of the density on a bond between two like atoms of a non-metal or metalloid to those atoms.", "Electrons between the atoms, as in an electride, count as an atom's unless the density has a maximum there."], "structure": {"cell": {"a": 8.127, "b": 10.441, "c": 4.718, "beta": 113.3}, "sites": [["Pd", "2a", 0, 0, 0], ["Pd", "4g", 0, 0.2698, 0], ["Pd", "4h", 0, 0.1308, 0.5], ["Ag", "4i", 0.3111, 0, 0.8607], ["Ag", "8j", 0.1892, 0.3571, 0.6399]], "relaxed_in": "r²SCAN", "starting_structure": "a calculated one from the Alexandria database"}, "values": {"mean_charges_e": {"Pd": -0.14, "Ag": 0.12}, "mean_basin_volumes_Å3": {"Pd": 16.6, "Ag": 16.8}}, "ground_state": {"method": "r²SCAN", "program": "our DFT code", "energy_above_hull_meV_per_atom": 81, "magnetic_order": "none"}, "run_times": {"this_property": ["Our DFT code, r²SCAN single point with Bader charges (11 atoms, 480 k-points): 13 s on 16 vCPUs (AMD EPYC)."]}}